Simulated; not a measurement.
{"formula": "Y3Mg3Pd2Cu", "space_group": "P-62m", "property": "optical response and colour of a metal", "method": {"name": "r²SCAN", "program": "dft", "known_error": "In our tests on 21 metals, its reflectance near 633 nm missed the measured one by 4 percentage points in the median, but by 19 to 28 in copper, TiN and AuAl₂, and in an earlier test by 38 in VN."}, "notes": ["The spectrum is that of independent particles, without local fields or spin–orbit coupling. The free electrons' damping isn't calculated, but taken as 0.1 eV. The transitions between bands are smeared by 0.1 eV, and their lifetimes, which would smooth peaks and dips, are left out.", "A reflectance is a flat surface's at normal incidence, and the colour is that of its mirror reflection in daylight. They and ε are means over polarisations. The film is free-standing and has that mean ε, and the sunlight is AM1.5G. The sphere is far smaller than the wavelength, and a value for a range is a mean over photon energy. The dip is the lowest clear local minimum from 390 to 750 nm, and its place is only rough.", "The lowest plasmon is taken as the first energy at which ε₁ rises through zero with an ε₂ under 2, or under 5 if that zero is sharp. The strongest peak of energy loss can lie far higher. Over 8 eV ε₁ often grazes zero, so the plasmon can be many eV wide, and another zero could have counted. Its energy hasn't been tested against measurement."], "values": {"unscreened_plasma_energy_of_free_electrons_eV": 3.68, "least_unscreened_plasma_energy_over_polarisations_eV": 2.92, "polarisation_of_plasmon_and_onset": "along c", "lowest_plasmon_eV": 11.67, "interband_onset_eV": null, "reflectance_percent": {"450 nm": 50, "550 nm": 61, "633 nm": 65, "650 nm": 65}, "permittivity_at_633_nm": {"ε1": -9.9, "ε2": 16}, "dip_in_reflectance": {"wavelength_nm": 410, "reflectance_percent": 47}, "interband_ε2": {"0.5 eV": 89, "0.75 eV": 69, "1 eV": 37, "1.25 eV": 20, "1.5 eV": 17, "2 eV": 15, "3 eV": 8.9, "5 eV": 4.6}, "plasmonic_quality_−ε1/ε2_at_633_nm": 0.61, "colour_CIELAB": {"L*": 83, "a*": -1, "b*": 10, "C*": 10}, "sunlight_absorbed_by_an_opaque_piece_percent": 34, "daylight_through_a_10_nm_film_percent": 32, "width_of_hyperbolic_range_eV": 0.0, "absorption_of_a_small_sphere_in_water_um2_per_um3": {"400 to 700 nm": 24, "700 to 1350 nm": 5.4}, "mean_interband_ε2_from_800_to_2500_nm": 43}, "structure": {"cell": {"a": 7.507, "c": 3.959}, "sites": [["Y", "3f", 0.4144, 0, 0], ["Mg", "3g", 0.7585, 0, 0.5], ["Pd", "2d", "1/3", "2/3", 0.5], ["Cu", "1a", 0, 0, 0]], "relaxed_in": "r²SCAN", "starting_structure": "a calculated one from the Open Quantum Materials Database"}, "ground_state": {"method": "r²SCAN", "program": "dft", "energy_above_hull_meV_per_atom": 0, "magnetic_order": "none"}, "notes_on_the_results": {"notes": ["The free electrons' plasma energy is 3.68 eV (2.9 across c and 4.9 along c). The plasmon is given for light polarised along c, where the crystal conducts best. With the transitions between bands, the lowest plasmon lies at 11.67 eV, where that polarisation's ε₁ rises through zero and ε₂, with the free electrons' part, is 0.71.", "For light polarised along c, the ε₂ of the transitions between bands is already over 1 at 0.3 eV, the lowest energy that is looked at, so no onset is given. A clear window, in which it stays under 1 just above the plasmon, is looked for only where the plasmon lies under 5 eV.", "At 633 nm, depending on the polarisation, it reflects 66% across c and 63% along c, a contrast of 3 points.", "The absorption of a small sphere of it in water has no strong, clear peak between 0.5 and 5 eV, but rises to 96 μm² per μm³ by 5 eV. The sphere's plasmon needs ε₁ near −3.5 and a small ε₂."]}, "run_times": {"this_property": ["r²SCAN single point with independent-particle optics (9 atoms, 396 k-points, 81 empty bands): 57 min on 4 vCPUs (AMD EPYC)."]}}